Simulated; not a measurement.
{"formula": "SiC2N6H12F6", "space_group": "C2/m", "property": "lattice thermal conductivity", "of": {"temperature_K": 600}, "method": {"name": "the phonons' Boltzmann equation with three-phonon, four-phonon and isotope scattering, and wave-like tunnelling between branches, on forces from r²SCAN+rVV10", "program": "The DFT code, phono3py 4.13 and FourPhonon 1.3, with our own scripts for the force constants", "known_error": "In our tests near 300 K, some in PBEsol, crystals that were too anharmonic for this method or had imaginary modes came out at 0.3 to 4 times the measured value."}, "notes": ["An element's sites are numbered in the order in which the structure lists them.", "Wavevectors q are in the reciprocal axes of the conventional cell.", "The remaining notes are on the crystal's structure and ground state.", "In a crystal of molecules, the gap in r²SCAN+rVV10 was typically 35 to 45% narrower than by G₀W₀ in our tests."], "caution": "Some of these results are doubtful; see the notes after them.", "values": {"conductivity_W_per_m_K": null}, "structure": {"cell": {"a": 12.541, "b": 7.257, "c": 5.814, "beta": 114.97}, "sites": [["Si", "2a", 0, 0, 0], ["C", "4i", 0.2771, 0, 0.7273], ["N", "4i", 0.3817, 0, 0.7185], ["N", "8j", 0.2243, 0.1587, 0.7276], ["H", "8j", 0.0735, 0.3799, 0.2566], ["H", "8j", 0.1466, 0.159, 0.7421], ["H", "8j", 0.232, 0.2208, 0.2527], ["F", "4i", 0.1481, 0, 0.1678], ["F", "8j", 0.0131, 0.1656, 0.8073]], "relaxed_in": "r²SCAN+rVV10", "starting_structure": "a measured one from the Crystallography Open Database"}, "ground_state": {"method": "r²SCAN+rVV10", "program": "dft", "energy_above_hull_meV_per_atom": 0, "magnetic_order": "none"}, "notes_on_the_results": {"notes": ["The conductivity isn't settled, since the calculation gives its phonons a mean width of 62.4% of their frequencies, counting none as over 100%, which is too wide for the method, whose limit is 8%. That width may be the method's error, since the crystal has stiff bonds, with phonons up to 3601 cm⁻¹, and where such bonds swing, as in a molecular ion, this method can overstate four-phonon scattering. Without four-phonon scattering, whose calculated rates are unsure once they are so high, the mean width would be 7.1%. The fitted force constants give no imaginary phonon.", "Much of the heat would pass by tunnelling between modes, which this method overestimates in a crystal of weakly bound layers, chains or molecules. The solution itself came to 3.09 W/(m K), as a mean over directions. That and the figures below may be far off, and count as no values. In our tests, crystals that were too anharmonic mostly came out at 0.4 to 0.9 times their measured conductivities, but CuI at 4 times. The force constants were fitted to the forces in 70 randomly displaced supercells, with Born charges found by perturbation theory with r²SCAN.", "By direction, the solution came to 4.29 W/(m K) along a, 4.29 along b and 1.28 along c, and its principal values are 0.69, 4.29 and 4.29. The lowest lies 1° from the normal to a and b. The lowest isn't settled, since much of it is tunnelling between modes, which this method overestimates across weakly bound layers or chains. The middle principal value, 4.29, may be too high, since 97% of it is tunnelling between modes, which this method overestimates across weakly bound chains or molecules.", "The heat capacity is 3.11 MJ/(m³ K). In displacements as large as classical thermal motion's, the cubic forces are 20% of the harmonic ones. The strongest bonds set that figure, which says little of a loosely held atom. Over all the modes, most of which carry little heat, the phonons' widths are on average 62.4% of their frequencies, and would be 7.1% without four-phonon scattering. Four-phonon collisions make 65% of the scattering of those that carry the heat.", "Half of the heat is carried by phonons below 49 cm⁻¹, and nine tenths below 148, in a spectrum that reaches 3601 and whose widest gap runs from 1720 to 3415. Half is carried by free paths of over 1.8 nm, in modes that hold 0.32% of the heat capacity. Half is carried by phonons that are faster than 2.0 km/s, and half by those that live longer than 0.78 ps. These medians follow whichever modes still carry the heat, so more scattering can raise them.", "By frequency, in steps of 25 cm⁻¹ from zero, the shares of the heat are 23, 43, 13, 6, 3, 2, 2, 2 and 2%, with 4% above 225. By branch, counted from the lowest at each wavevector, the first 6 carry 28, 16, 29, 8, 3 and 2%, and the other 75 together 15%.", "These are the 8 modes with the largest shares of the heat on this mesh of 210 wavevectors, each with its number of equivalent wavevectors, its frequency, speed and lifetime, and their joint share: branch 3 at q = (1/3, 0, 0), ×2, 50 cm⁻¹, 5.0 km/s, 1.0 ps, 7.1%; branch 3 at q = (0, 0, 1/7), ×2, 30 cm⁻¹, 3.2 km/s, 1.9 ps, 5.5%; branch 3 at q = (1/3, 0, −1/7), ×2, 49 cm⁻¹, 4.8 km/s, 0.80 ps, 5.2%; branch 3 at q = (0, 1/5, 0), ×2, 49 cm⁻¹, 4.7 km/s, 0.78 ps, 5.2%; branch 1 at q = (0, 1/5, 0), ×2, 15 cm⁻¹, 1.6 km/s, 5.6 ps, 4.4%; branch 1 at q = (1/3, 1/5, 0), ×4, 23 cm⁻¹, 2.0 km/s, 2.1 ps, 4.2%; branch 2 at q = (0, 1/5, 0), ×2, 21 cm⁻¹, 2.2 km/s, 2.5 ps, 3.6%; branch 1 at q = (1/3, 0, 0), ×2, 22 cm⁻¹, 2.1 km/s, 2.5 ps, 3.2%. The modes nearest Γ also stand for the longer waves that the mesh misses, so their shares, and those of the lowest frequencies, depend on the mesh. The four-phonon rates are sampled at random, so the lifetime and share of a mode that is scattered mostly that way can be far off.", "It would be 12% higher without four-phonon scattering, the same with one isotope of each element, and the same by relaxation times, which treat every collision as resisting the flow. Tunnelling between modes gives 97% of it, or 3.0 W/(m K), which is left out of the shares of the heat above. In grains of 100 nm, whose walls scatter every phonon, it is 3.09 W/(m K), or 100% as much. That includes 3.0 W/(m K) of tunnelling, which was calculated again with the walls' scattering added to the modes' widths. Of the heat in those grains, tunnelling aside, half is carried below 49 cm⁻¹ and nine tenths below 154, and the lowest three branches carry 72%. Tunnelling isn't calculated again for the mean values without four-phonon scattering and with one isotope of each element, but is held at 3.0 W/(m K).", "By the fitted force constants, the lowest optical mode at Γ is 51 cm⁻¹, with 82% of its kinetic energy on F (76% on F2) and 13% on N; and the lowest mode of the waves that double the cell, at q = (1/2, 1/2, 0), is 35 cm⁻¹, with 43% of its kinetic energy on F (29% on F2 and 15% on F1), 32% on N (22% on N2 and 10% on N1) and 11% on Si. Under 40 cm⁻¹ the fit can be off by tens of cm⁻¹, and can hide a weak instability. A mode can be low because its atoms are heavy, so these shares needn't show which atom is held most loosely.", "At 600 K its phonons are strongly damped. Heat then also shifts their frequencies, which is left out, and can change the value by a third or more. The widths and the four-phonon share may be too high, and the conductivity too low, since the crystal has stiff bonds, with phonons up to 3601 cm⁻¹, and where such bonds swing, as in a molecular ion, this method can overstate four-phonon scattering. Hydrogen's zero-point motion is large, and its effect on the force constants is left out. In our test, r²SCAN gave LiH 1.5 times its measured conductivity, and NaH 3 times a pressed pellet's.", "A separate calculation of its harmonic spectrum, by frozen waves, found no imaginary mode at its own wavevectors.", "The remaining notes are on the crystal's structure and ground state.", "Its volume ends 6% smaller than in the measured structure from which it began. The calculation leaves out thermal and zero-point expansion."]}, "run_times": {"this_property": ["Drawing of randomly displaced supercells: 3 s on 4 vCPUs (AMD EPYC).", "r²SCAN+rVV10 single point, 74 runs: from 5 s (108 atoms, 4 k-points) to 22 s (135 atoms, 2×2×2 k-mesh) on 16 vCPUs, summing to 14 min.", "r²SCAN DFPT permittivity and Born charges with their ground state (27 atoms, 48 k-points, further k-points of its own for the field's response): 13 s on 16 vCPUs (Intel Xeon).", "phono3py and FourPhonon, phonon Boltzmann transport with three-phonon scattering and randomly sampled four-phonon processes, after a fit of force constants to given forces (27 atoms, 210 three-phonon q-points): 9.2 min on 16 vCPUs (AMD EPYC).", "Together these used 6.3 vCPU-hours."]}}